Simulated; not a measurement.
{"formula": "MgPtGa6", "space_group": "C2/m", "property": "Bader charges", "method": {"name": "r²SCAN, with Bader's analysis of the density", "program": "our DFT code", "known_error": "In our tests on over 100 crystals, our DFT code's and VASP's mean charges of an element differed by 0.01 e in the median, and by about 0.3 e at most, in perchlorates, where our DFT code's match a calculation with all the electrons."}, "notes": ["Sites are numbered by element in the order of the structure's list, and are given only where an element's atoms differ by 0.05 e or more.", "A Bader charge is not an oxidation state: in a salt it's usually smaller, and in an alloy it also counts how the atoms share the space.", "Our own script averages the atoms' charges, and gives any maximum of the density on a bond between two like atoms of a non-metal or metalloid to those atoms.", "Electrons between the atoms, as in an electride, count as an atom's unless the density has a maximum there.", "The values leave out spin–orbit coupling."], "values": {"mean_charges_e": {"Mg": 1.58, "Pt": -1.61, "Ga": 0.01}, "charges_of_unlike_sites_e": {"Ga1": 0.15, "Ga2": -0.07}, "mean_basin_volumes_Å3": {"Mg": 6.8, "Pt": 26.6, "Ga": 19.0}}, "structure": {"cell": {"a": 6.605, "b": 8.704, "c": 5.564, "beta": 112.99}, "sites": [["Mg", "2a", 0, 0, 0], ["Pt", "2c", 0, 0, 0.5], ["Ga", "4i", 0.4152, 0, 0.7195], ["Ga", "8j", 0.1293, 0.2496, 0.7579]], "relaxed_in": "r²SCAN", "starting_structure": "a calculated one from the Alexandria database"}, "ground_state": {"method": "r²SCAN", "program": "our DFT code", "energy_above_hull_meV_per_atom": 119, "magnetic_order": "none"}, "run_times": {"this_property": ["Our DFT code, r²SCAN single point with Bader charges (8 atoms, 576 k-points): 8 s on 16 vCPUs (AMD EPYC)."]}}